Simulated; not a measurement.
{"formula": "Rh2ZnGe", "space_group": "Fm-3m", "property": "surface energy and work function", "of": {"face": "(1 1 1)", "termination": "half a plane of Zn, with Rh at 0.86 Å beneath it as cut"}, "method": {"name": "r²SCAN on a slab", "program": "dft", "known_error": "In our r²SCAN tests, work functions were 0.2 eV too low on average and up to 0.7 (37 faces of 16 crystals), and five elements' mean surface energies within 21% of measurement; compounds' are untested."}, "notes": ["The surface stress is rough: in our test on one face of a metal, it went from 0.8 to 1.9 N/m with the mesh and the thickness.", "The cut leaves half of one plane on each side, and a face that ends in a whole plane can have very different values.", "The cut breaks 25.7 Rh–Zn (2.60 Å), 19.3 Rh–Rh (3.00 Å) and 12.9 Rh–Ge (2.60 Å) bonds per nm², besides 19.3 Zn–Ge (3.00 Å) contacts, for the two new faces together.", "The slab is bare and stoichiometric. A learned potential (PET-OMat) chose its cut and starting positions, from which r²SCAN relaxed it. A reconstruction may have been missed, and no other thickness was tried."], "structure": {"cell": {"a": 5.995}, "sites": [["Rh", "8c", 0.25, 0.25, 0.25], ["Zn", "4a", 0, 0, 0], ["Ge", "4b", 0.5, 0.5, 0.5]], "relaxed_in": "r²SCAN", "starting_structure": "a calculated one from the Materials Project", "slab": {"atoms": 32, "thickness_A": 13.8, "surface_cell": {"a": 4.24, "b": 7.34, "gamma": 90.0}}}, "values": {"surface_energy_J_per_m2": 1.49, "work_function_eV": 4.23, "tensile_surface_stress_averaged_over_directions_N_per_m": 2.3, "outer_atoms_move_out_from_slab_middle_A": {"Zn": -0.1}}, "ground_state": {"method": "r²SCAN", "program": "dft", "energy_above_hull_meV_per_atom": 49, "magnetic_order": "none"}, "notes_on_the_results": {"notes": ["Another cut of this face gives 1.58 J/m², as the mean of its two sides.", "Another cut of this face gives 1.52 J/m², as the mean of its two sides."]}, "run_times": {"this_property": ["The learned potential PET-OMat, first guess at the structure, which DFT may not use (4 atoms): 10 s on 4 vCPUs (Intel Xeon).", "The learned potential PET-OMat, screening and relaxations of candidate slabs, 3 runs (at most 112 atoms): from 24 s (1 face) to 78 s (7 faces) on 16 vCPUs, summing to 2.3 min.", "r²SCAN relaxation in a fixed cell, 5 runs (cell with vacuum): from 11 s (16 atoms, 81 k-points, 5 steps) to 43 s (32 atoms, 45 k-points, 5 steps) on 16 vCPUs (AMD EPYC), summing to 2.4 min.", "r²SCAN single point, 5 runs: from 31 s (28 atoms, 130 k-points, cell with vacuum) to 4.2 min (40 atoms, 100 k-points, cell with vacuum) on 16 vCPUs, summing to 7.2 min.", "r²SCAN single point, 4 runs: from 18 s (4 atoms, 3,211 k-points) to 41 s (8 atoms, 2,200 k-points) on 4 vCPUs (AMD EPYC), summing to 2.0 min.", "Together these used 3.3 vCPU-hours.", "These runs were for 5 cuts of its faces together."]}}